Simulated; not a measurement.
{"material": "AlN with Be on 25% of the cation sites and Sn on 25% of the cation sites, stress-free", "series": ["AlN with 12 Be on cation sites and 12 X on cation sites, in a cell of 48 formula units, stress-free: the element X changes", "AlN with n Be on cation sites and n Sn on cation sites, in a cell of 48 formula units, stress-free: the number n changes", "AlN with 12 X on cation sites and 12 Sn on cation sites, in a cell of 48 formula units, stress-free: the element X changes"], "method": "Plane-wave PAW DFT in our DFT code, with static nuclei, in a neutral periodic cell of 48 formula units, Al24Be12Sn12N48. Structures were searched with the learned potential PET-MAD, which also proposed the steps, and relaxed on r²SCAN+rVV10's forces at the k-point (¼, ¼, ¼). Values in r²SCAN, PBEsol and LDA are each relaxed again in that functional, on its own lattice, and HSE06's are single points on the r²SCAN+rVV10 structures. Energies, gaps and charges are taken on four k-points that include Γ, after a search for lower electronic states, which also tries spin in the main method, and in the others if the gap is narrow. A gap is between the last filled and the first empty level there, a defect's included. The smooth cutoff is centred at 570 eV, or 510 eV in HSE06. The cell's size and c/a are free, and it keeps its hexagonal or cubic shape. The cations are in one fixed quasi-random arrangement. Coordinations are Hoppe's effective ones, with their weighted bond lengths. The layered structure is the wurtzite's own cell, relaxed with each column's mean buckling held at zero, so it needn't be a minimum. Rock salt and zinc blende have a quasi-random arrangement of their own. Two cells' levels are lined up by the mean electrostatic potential at their N atoms. There is no vibrational, surface or interface energy.", "known_errors": ["The checks against measurements give mean differences, for r²SCAN+rVV10 unless another method is named. Our marks were set beforehand. A value's is in brackets, and changes between compositions or stresses have to be within 50% of their size, with 80% going the right way.", "The lattice constant a, against AlScN and GaScN films: 0.8% off on 13 values (mark 1%); the changes are 31% off; 9 of 9 go the right way. This met our marks.", "The ratio c/a, against AlScN, AlBN, GaScN and ZnMgO films: 0.9% off on 20 values (mark 1.5%); the changes are 33% off; 12 of 12 go the right way. This met our marks.", "The HSE06 gap, against AlScN, AlBN, AlYN and ZnMgO films: 12% off on 13 values (mark 10%); the changes are 39% off; 7 of 8 go the right way. This missed our marks.", "The dopant's share past which rock salt is lower than wurtzite, against where it first appears in films: 33% off on 4 values (mark 25%). This missed our marks. It's 49% against 35 to 40% in AlScN, 37% against 58% in ZnMgO, and 19% against 30% in AlCrN.", "Other dopants weren't checked, nor the effects of vacancies or strain.", "VASP's r²SCAN+rVV10 differs by 1% on 7 energies (of 339 meV per formula unit on average).", "In undoped crystals, on 33 energies (of 350 meV per formula unit on average), the differences from the RPA are 3% for r²SCAN+rVV10, 5% for r²SCAN, 9% for PBEsol, 6% for LDA and 4% for HSE06.", "A doped cell's stress-free phases are searched twice, the second time harder. So a lower form may remain.", "Another quasi-random arrangement of the dopants changed 36 energies between phases by 5% on average, and 27 meV per formula unit at most."], "energy_over_the_wurtzite_phase_meV_per_formula_unit": {"layered hexagonal (held flat)": {"r²SCAN+rVV10": 300.3, "r²SCAN": 303.6, "PBEsol": 280.0, "LDA": 287.0, "HSE06": 300.7, "methods_agree_on_the_sign": "yes"}, "rock salt": {"r²SCAN+rVV10": 442.0, "r²SCAN": 471.0, "PBEsol": 390.5, "LDA": 388.5, "HSE06": 453.8, "methods_agree_on_the_sign": "yes"}, "zinc blende": {"r²SCAN+rVV10": 28.9, "r²SCAN": 29.6, "PBEsol": 25.2, "LDA": 25.3, "HSE06": 33.3, "methods_agree_on_the_sign": "yes"}}, "lowest_of_these": {"r²SCAN+rVV10": "wurtzite", "r²SCAN": "wurtzite", "PBEsol": "wurtzite", "LDA": "wurtzite", "HSE06": "wurtzite"}, "changes": {"from": "AlN, stress-free", "the layered hexagonal (held flat) phase's energy over the wurtzite phase's, in meV per formula unit": {"r²SCAN+rVV10": 82.9, "r²SCAN": 76.2, "PBEsol": 95.3, "LDA": 105.8, "HSE06": 84.8, "methods_agree_on_the_sign": "yes"}, "the rock salt phase's energy over the wurtzite phase's, in meV per formula unit": {"r²SCAN+rVV10": 141.1, "r²SCAN": 128.8, "PBEsol": 181.8, "LDA": 194.5, "HSE06": 163.4, "methods_agree_on_the_sign": "yes"}, "the zinc blende phase's energy over the wurtzite phase's, in meV per formula unit": {"r²SCAN+rVV10": -19.0, "r²SCAN": -18.7, "PBEsol": -19.3, "LDA": -19.8, "HSE06": -19.0, "methods_agree_on_the_sign": "yes"}, "the wurtzite phase's gap, in eV": {"r²SCAN+rVV10": -2.83, "r²SCAN": -2.82, "PBEsol": -2.54, "LDA": -2.74, "HSE06": -2.76, "methods_agree_on_the_sign": "yes"}, "the wurtzite phase's last filled and first empty levels, in eV": {"HSE06": [1.15, -1.61]}}, "phases": {"wurtzite": {"search": "PET-MAD relaxed 51 starts, of which 51 kept this phase, and r²SCAN+rVV10 refined 2.", "r²SCAN+rVV10": {"a_A": 3.144, "c_A": 5.029, "c_over_a": 1.6, "mean_u": 0.3807, "least_and_most_buckling_of_a_column_A": [0.42, 0.75], "volume_per_cation_site_A3": 21.52, "by_element": {"Al": {"coordination": 4.0, "bond_A": 1.893, "bader_charge_e": 2.49}, "Be": {"coordination": 3.7, "bond_A": 1.799, "bader_charge_e": 1.73}, "Sn": {"coordination": 4.0, "bond_A": 2.048, "bader_charge_e": 2.03}, "N": {"coordination": 3.8, "bond_A": 1.898, "bader_charge_e": -2.19}}}, "r²SCAN": {"a_A": 3.149, "c_A": 5.037}, "PBEsol": {"a_A": 3.146, "c_A": 5.04}, "LDA": {"a_A": 3.12, "c_A": 4.999}, "gap_eV": {"r²SCAN+rVV10": 2.06, "r²SCAN": 2.08, "PBEsol": 1.57, "LDA": 1.68, "HSE06": 2.87}}, "layered hexagonal (held flat)": {"r²SCAN+rVV10": {"a_A": 3.262, "c_A": 4.593, "c_over_a": 1.408, "mean_u": 0.5, "least_and_most_buckling_of_a_column_A": [0.0, 0.0], "volume_per_cation_site_A3": 21.16, "by_element": {"Al": {"coordination": 3.8, "bond_A": 1.91, "bader_charge_e": 2.51}, "Be": {"coordination": 2.9, "bond_A": 1.726, "bader_charge_e": 1.74}, "Sn": {"coordination": 4.3, "bond_A": 2.07, "bader_charge_e": 2.11}, "N": {"coordination": 3.4, "bond_A": 1.887, "bader_charge_e": -2.22}}}, "r²SCAN": {"a_A": 3.264, "c_A": 4.617}, "PBEsol": {"a_A": 3.273, "c_A": 4.583}, "LDA": {"a_A": 3.248, "c_A": 4.541}, "gap_eV": {"r²SCAN+rVV10": 0.8, "r²SCAN": 0.83, "PBEsol": 0.39, "LDA": 0.49, "HSE06": 1.59}, "last_filled_and_first_empty_levels'_shifts_from_the_wurtzite_phase_eV": {"HSE06": [1.39, 0.11]}}, "rock salt": {"search": "PET-MAD relaxed 59 starts, of which 58 kept this phase, and r²SCAN+rVV10 refined 7.", "r²SCAN+rVV10": {"a_A": 4.213, "volume_per_cation_site_A3": 18.7, "by_element": {"Al": {"coordination": 5.6, "bond_A": 2.039, "bader_charge_e": 2.53}, "Sn": {"coordination": 5.8, "bond_A": 2.148, "bader_charge_e": 2.24}, "Be": {"coordination": 3.0, "bond_A": 1.709, "bader_charge_e": 1.73}, "N": {"coordination": 4.2, "bond_A": 1.956, "bader_charge_e": -2.26}}}, "r²SCAN": {"a_A": 4.224}, "PBEsol": {"a_A": 4.219}, "LDA": {"a_A": 4.184}, "gap_eV": {"r²SCAN+rVV10": 2.88, "r²SCAN": 2.86, "PBEsol": 2.2, "LDA": 2.27, "HSE06": 3.58}, "last_filled_and_first_empty_levels'_shifts_from_the_wurtzite_phase_eV": {"HSE06": [-0.07, 0.64]}}, "zinc blende": {"search": "PET-MAD relaxed 51 starts, of which 51 kept this phase, and r²SCAN+rVV10 refined 2.", "r²SCAN+rVV10": {"a_A": 4.416, "volume_per_cation_site_A3": 21.53, "by_element": {"Al": {"coordination": 4.0, "bond_A": 1.892, "bader_charge_e": 2.49}, "Sn": {"coordination": 4.0, "bond_A": 2.046, "bader_charge_e": 1.98}, "Be": {"coordination": 3.9, "bond_A": 1.822, "bader_charge_e": 1.73}, "N": {"coordination": 3.8, "bond_A": 1.905, "bader_charge_e": -2.17}}}, "r²SCAN": {"a_A": 4.424}, "PBEsol": {"a_A": 4.421}, "LDA": {"a_A": 4.385}, "gap_eV": {"r²SCAN+rVV10": 2.04, "r²SCAN": 2.05, "PBEsol": 1.57, "LDA": 1.67, "HSE06": 2.83}, "last_filled_and_first_empty_levels'_shifts_from_the_wurtzite_phase_eV": {"HSE06": [-0.11, -0.14]}}}, "r²SCAN+rVV10_structure_of_the_wurtzite_phase": {"cell_A": [[9.431, 0.0, 0.0], [0.0, 10.89, 0.0], [0.0, 0.0, 10.058]], "fractional_positions": {"Al": "0.0036 0.0074 0.0104; 0.1661 0.2424 0.0064; 0.0058 0.0075 0.4882; 0.1656 0.2424 0.4962; 0.0118 0.1682 0.7474; 0.1797 0.4064 0.7535; 0.0033 0.6740 0.2525; 0.0040 0.4957 0.5076; 0.9999 0.6580 0.7474; 0.3155 0.1601 0.2518; 0.4910 0.4068 0.2470; 0.4934 0.2406 0.5158; 0.4840 0.9278 0.2432; 0.4826 0.9361 0.7544; 0.8369 0.2385 0.9908; 0.6683 0.0001 0.4986; 0.8403 0.2429 0.5080; 0.6633 0.1672 0.7480; 0.8305 0.4093 0.7474; 0.6613 0.4957 0.9881; 0.8446 0.9205 0.2423; 0.6666 0.4906 0.5143; 0.8373 0.7511 0.4994; 0.6714 0.6585 0.7553", "Be": "0.0135 0.1605 0.2513; 0.1723 0.4002 0.2502; 0.1680 0.9361 0.2481; 0.1792 0.9604 0.7569; 0.3252 0.0112 0.0014; 0.3230 0.0172 0.5082; 0.3242 0.1622 0.7455; 0.4960 0.4151 0.7581; 0.3364 0.4879 0.9957; 0.3262 0.6485 0.7636; 0.6666 0.9958 0.0015; 0.8351 0.7555 0.0021", "Sn": "0.0092 0.4974 0.9953; 0.1624 0.7683 0.9762; 0.1649 0.7725 0.5199; 0.4901 0.2442 0.9760; 0.5019 0.7599 0.9744; 0.3185 0.6568 0.2316; 0.3328 0.4874 0.5097; 0.5024 0.7641 0.5170; 0.6661 0.1569 0.2469; 0.8468 0.4071 0.2543; 0.6719 0.6678 0.2423; 0.8404 0.9190 0.7594", "N": "0.0070 0.0065 0.1964; 0.1576 0.2514 0.1940; 0.9970 0.1695 0.4327; 0.1559 0.4097 0.4313; 0.0164 0.0038 0.6809; 0.1724 0.2489 0.6845; 0.0014 0.1670 0.9350; 0.1848 0.4071 0.9395; 0.0185 0.5073 0.1999; 0.1534 0.7665 0.1897; 0.9963 0.6623 0.4412; 0.1755 0.9361 0.4290; 0.0026 0.4913 0.6967; 0.1745 0.7295 0.7142; 0.9794 0.6739 0.9329; 0.1698 0.9443 0.9274; 0.3227 0.0017 0.1805; 0.4869 0.2462 0.1890; 0.3339 0.1664 0.4398; 0.5133 0.4067 0.4357; 0.3257 0.0080 0.6799; 0.4978 0.2537 0.7025; 0.3142 0.1553 0.9278; 0.4938 0.4275 0.9338; 0.3266 0.4784 0.1848; 0.4947 0.7595 0.1880; 0.3334 0.6675 0.4396; 0.4994 0.9317 0.4332; 0.3429 0.4986 0.7079; 0.5011 0.7517 0.7192; 0.3287 0.6483 0.9427; 0.4990 0.9410 0.9402; 0.6654 0.9824 0.1820; 0.8491 0.2366 0.1800; 0.6688 0.1675 0.4524; 0.8346 0.4134 0.4570; 0.6583 0.0017 0.6846; 0.8358 0.2443 0.6936; 0.6771 0.1519 0.9382; 0.8252 0.4067 0.9389; 0.6590 0.4879 0.1817; 0.8472 0.7538 0.1823; 0.6741 0.6578 0.4488; 0.8348 0.9148 0.4387; 0.6652 0.4958 0.6974; 0.8347 0.7396 0.6844; 0.6857 0.6633 0.9448; 0.8329 0.9134 0.9608"}}, "run_times": ["one phase's search with PET-MAD, and its r²SCAN+rVV10 relaxations in our DFT code, 6 runs (96 atoms): 105 to 454 s each on 8 vCPUs (AMD EPYC, AMD EPYC 9755).", "one route's r²SCAN+rVV10 relaxations and elastic bands in our DFT code, with starts and steps from PET-MAD (96 atoms): 1,965 s on 8 vCPUs (AMD EPYC 9755).", "r²SCAN+rVV10 single points in our DFT code, with a search for lower electronic states and Bader charges (96 atoms): 572 s on 8 vCPUs (AMD EPYC 9755).", "the phases, bands and saddle relaxed again in r²SCAN, in our DFT code, with steps from PET-MAD (96 atoms): 533 s on 8 vCPUs (AMD EPYC 9755).", "r²SCAN single points in our DFT code, with a search for lower electronic states (96 atoms): 90 s on 8 vCPUs (AMD EPYC 9755).", "the phases, bands and saddle relaxed again in PBEsol, in our DFT code, with steps from PET-MAD (96 atoms): 513 s on 8 vCPUs (AMD EPYC 9755).", "PBEsol single points in our DFT code, with a search for lower electronic states (96 atoms): 246 s on 8 vCPUs (AMD EPYC 9755).", "the phases, bands and saddle relaxed again in LDA, in our DFT code, with steps from PET-MAD (96 atoms): 452 s on 8 vCPUs (AMD EPYC 9755).", "LDA single points in our DFT code, with a search for lower electronic states (96 atoms): 223 s on 8 vCPUs (AMD EPYC 9755).", "HSE06 single points in our DFT code, with a search for lower electronic states (96 atoms): 57 s on one H100."]}